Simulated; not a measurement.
{"property": "charge levels of a point defect", "host": "wurtzite GaN", "formula": "GaN", "space_group": "P6_3mc", "defect": "an interstitial H", "symbol": "H_i", "method": "The defects' values and the gaps are calculated by DFT, and not measured. The main ones are the hybrid HSE06's, with r²SCAN's beside them where those were obtained. The program is the DFT code, a plane-wave PAW code, at 420 eV, with one mean-value k-point in each supercell. In every functional the cell is held at r²SCAN's lattice, and the host's sites and the distances between them are r²SCAN's. At each charge r²SCAN relaxed many starts in the small cell (sites, bonds made or broken, spins and random moves), and the best of those in the main cell. HSE06 then relaxed the best few at the charges that might be stable, with further starts where a carrier might settle on one atom. Charged cells have Kumagai and Oba's correction (Phys. Rev. B 89, 195205), by our own code, with the static permittivity. Band edges are the perfect crystal's in the same functional, a hybrid's from a coarse mesh plus r²SCAN's change to a fine one, and they aren't shifted to the measured gap. As a check of the size, r²SCAN's lowest structures were relaxed again in the large cell. There is no spin–orbit coupling, dispersion term or vibrational energy. Each run's spin is collinear and fixed. Open shells with no net spin were tried only on dangling bonds in a covalent crystal, or where some moments had turned over by themselves. Holes on separate anions were mostly tried only with parallel spins, so their net spin is undecided.", "known_error": "Against 60 measured levels of pairs, most of them in Si and none a deep one in an oxide, this method's HSE06 missed by 0.09 eV on average and by at most 0.42, so close levels or spins may be in the wrong order, and 14 of the 60 came out metastable or at or beyond a band's edge. Against 18 measured binding energies HSE06 missed by 0.21 eV on average and by at most 0.74, nearly always binding too strongly. Other functionals' values weren't checked against measurements. Levels in wide-gap oxides and nitrides are probably less sure, since they move with the share of exact exchange. The large cell moved about 95% of r²SCAN's levels and bindings by 0.09 eV or less, though it tends to move a layered host's further. Searching 61 defects again, with three times the random moves, found a lower state in HSE06 for 5 of them, by 0.2 to 0.5 eV, and at 7 of 183 stable charges.", "definitions": "Each charge has the lowest sites, shape and spin that were found for it, so a level may join states on unlike sites. Levels are thermodynamic. Stable charges, structures and unlabelled values are HSE06's. A level at or just beyond an edge is of a localised state, and may lie inside the real gap, above all where HSE06's is too narrow. Another functional's values are for the same charges, from its own valence band, and may lie outside its own gap. They're left out where no such state was obtained in it, or its lowest isn't counted. A state isn't counted if a carrier has over 30% of its weight spread on the far half of the atoms, so shallow, hydrogen-like levels are missing, and such a donor or acceptor shows as charged across the gap. Nor is one in which the host breaks down at an extreme charge, by joining its anions with more holes than the parts bring or by further atoms leaving their sites, though most that have a milder charge's shape do count, as do most pairs with v_O at +2. Such states weren't searched in full. A state's energy is its cell's less the perfect cell's, with its electrons exchanged at the valence band's top and no reservoir for its atoms. Its nearest atoms are in Å from its middle. An atom's moment is the spin in its share of the cell, which can be a neighbour's dangling bond's. A small v is a vacancy.", "notes_with_values_in_HSE06_unless_they_name_another_method": [], "band_gap_eV": {"HSE06": 3.2, "r2SCAN": 2.35}, "stable_charges_in_HSE06": [1, -1], "charge_transition_levels": [{"transition": "(+1/-1)", "above_valence_band_eV": {"HSE06": 2.83, "r2SCAN": 2.22, "r2SCAN_in_the_large_cell": 2.22}, "below_conduction_band_in_HSE06_eV": 0.37}], "levels_of_metastable_charges_between": [{"transition": "(0/-1)", "above_valence_band_eV": {"HSE06": 2.01, "r2SCAN": 1.48}, "below_conduction_band_in_HSE06_eV": 1.18}], "states": [{"method": "HSE06", "charge": 1, "stable_for_fermi_levels_eV": [0.0, 2.83], "net_spin_μB": 0, "structure": "One H lies between the sites, with 1 N at 1.00 Å. Of the host's other atoms, these have drawn apart: Ga–N from 1.95 to 2.94 Å.", "energy_eV": {"HSE06": -16.53}, "of_which_Kumagai_Oba_correction_eV": 0.168, "nearest_atoms": ["H 0.00 0.00 0.00", "N -0.01 0.00 1.00", "Ga -0.01 0.00 -1.94", "Ga -0.01 1.90 1.45", "Ga 1.64 -0.95 1.45", "Ga -1.65 -0.95 1.45", "N 1.62 -0.94 -1.90", "N -0.01 1.87 -1.90", "N -1.63 -0.94 -1.90"], "next_state_found": {"method": "HSE06", "higher_by_eV": {"HSE06": 0.14}, "net_spin_μB": 0, "structure": "One H lies between the sites, with 1 N at 1.03 Å."}}, {"method": "HSE06", "charge": 0, "stable_for_fermi_levels_eV": null, "net_spin_μB": 1, "structure": "One H lies between the sites, with 3 Ga at 2.04 to 2.05 Å and 6 N at 2.14 to 2.43 Å. Its largest moments, in μB, are 0.56 on H.", "energy_eV": {"HSE06": -12.881}, "of_which_Kumagai_Oba_correction_eV": 0}, {"method": "HSE06", "charge": -1, "stable_for_fermi_levels_eV": [2.83, 3.2], "net_spin_μB": 0, "structure": "One H lies between the sites, with 3 Ga at 1.83 Å.", "energy_eV": {"HSE06": -10.869}, "of_which_Kumagai_Oba_correction_eV": 0.154, "nearest_atoms": ["H 0.00 0.00 0.00", "Ga -1.48 -0.86 -0.64", "Ga 0.00 1.72 -0.64", "Ga 1.49 -0.86 -0.64", "N 1.63 -0.94 1.34", "N -1.63 -0.94 1.34", "N 0.00 1.89 1.34", "N -1.66 0.96 -1.38", "N 0.00 -1.92 -1.38", "N 1.67 0.96 -1.38", "Ga 1.58 0.91 1.92", "Ga 0.00 -1.83 1.92", "Ga -1.58 0.92 1.92"]}], "search": {"charges_tried": [-3, -2, -1, 0, 1, 2, 3], "r2SCAN_relaxations_in_the_small_cell": 320, "r2SCAN_relaxations_in_the_main_cell": 19, "HSE06_relaxations": 8}, "host_crystal": {"lattice": "relaxed in r²SCAN", "primitive_cell_Å": ["3.1830 0.0000 0.0000", "-1.5915 2.7566 0.0000", "0.0000 0.0000 5.1833"], "atoms_Å": ["Ga 0.0000 1.8377 0.0001", "Ga 1.5915 0.9189 2.5917", "N 0.0000 1.8377 1.9530", "N 1.5915 0.9189 4.5447"], "static_permittivity_in_r2SCAN_xx_yy_zz": [9.6, 9.6, 10.6], "supercells": {"small": {"atoms": 72, "nearest_image_Å": 9.9}, "main": {"atoms": 156, "nearest_image_Å": 12.6, "matrix": [[3, -1, 1], [-2, -3, 2], [1, -2, -2]], "k_point": [0.23, 0.27, 0.25]}, "large": {"atoms": 312, "nearest_image_Å": 16.4}}}, "run_times": ["search of many r²SCAN relaxations, four at a time, in the small cell, 7 runs (73 atoms): 262 to 1,285 s each on 16 vCPUs (AMD EPYC).", "r²SCAN relaxation, in the main cell, 20 runs: 49 to 270 s each on 8 vCPUs (AMD EPYC).", "HSE06 band edges, in the primitive cell (4 atoms): 11 s on 32 vCPUs (AMD EPYC).", "r²SCAN band edges, in the primitive cell, 2 runs (4 atoms): 6 to 9 s each on 32 vCPUs (AMD EPYC).", "HSE06 relaxation, in the main cell, 9 runs: 6 to 13 s each on one H100.", "r²SCAN relaxation, in the large cell: 58 s on 32 vCPUs (AMD EPYC).", "r²SCAN relaxation, in the large cell, 2 runs: 6 s each on one H100."]}